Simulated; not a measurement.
{"formula": "Tl2FeSbO6", "space_group": "P1", "property": "relaxed structure and formation energy", "method": {"name": "r²SCAN+U (U = 2.5 eV on Fe)", "program": "our DFT code", "known_error": "On oxides and halides with a U in our tests, it missed measured formation enthalpies by 0.03 eV per atom and volumes by 1% on average. Its competing phases and elements may have used any of our builds. Put on one zero, their energies agreed within 0.13 meV per atom in nine of ten, but about one magnetic run in fifty ended in another state."}, "notes": ["A learned potential took the relaxation's first steps, and DFT finished it. No distortion of lower symmetry was looked for, except any that an order of spins or orbitals brings, so the crystal may be unstable against one.", "The values with spin–orbit coupling rest on a further run, with no atom moved and the spins started along c. All the others leave it out. In our tests on six compounds, our DFT code and VASP differed by 0.01 eV per atom on average in the coupling's effect on the formation energy.", "The hull is built from a list of measured and predicted phases of these elements, in the same method. Most of those were relaxed by a learned potential and then loosely by DFT, which in a few left the potential's cell as it was.", "The energies of the metals with a U, and of O₂, F₂ and Cl₂, each have a shift that is fitted to measured formation enthalpies.", "The states at the Fermi level are averaged over about 0.1 eV.", "A label such as Tl1 counts that element's sites, in the structure's order.", "The formation energy is relative to hcp Tl, Fe's fitted energy, rhombohedral Sb and O₂'s fitted energy.", "Our list of phases has no other structure of this formula, so none was compared.", "r²SCAN+U can choose the wrong magnetic order, or give one to a crystal that really has none."], "caution": "Some of these results are doubtful; see the notes after them.", "values": {"formation_energy_eV_per_atom": -1.209, "energy_above_hull_meV_per_atom": 178, "band_gap_eV": 0.0, "states_at_fermi_level_per_eV_per_atom": 0.19, "unenhanced_sommerfeld_coefficient_mJ_per_K2_per_mol_of_atoms": 0.45, "density_g_per_cm3": 8.78, "volume_Å3_per_atom": 12.9, "magnetic_order": "antiferromagnetic", "kind_of_order_is_decided_in_this_method": true, "net_moment_μB_per_formula_unit": 0.0, "formation_energy_with_spin_orbit_eV_per_atom": -1.182, "band_gap_with_spin_orbit_eV": 0.0, "states_at_fermi_level_with_spin_orbit_per_eV_per_atom": 0.19, "dimensions_of_bonding": 3, "is_polar": true, "nearest_neighbours_Å": {"Sb–O": 1.98, "Fe–O": 2.05, "Tl–O": 2.21}, "neighbours": {"Tl1": "6 O at 2.21 to 2.46 Å", "Tl2": "6 O at 2.32 to 2.69 Å", "Fe": "6 O at 2.05 to 2.27 Å [FeO₆ octahedron, uneven bonds, angles 82 to 99°]", "Sb": "6 O at 1.98 to 2.04 Å [SbO₆ octahedron, angles 84 to 95°]", "O1, O3 and O6": "1 Sb at 2.03 to 2.04 Å, 1 Fe at 2.05 to 2.18 Å and 2 Tl (1 at 2.21 to 2.24 and 1 at 2.58 to 2.69 Å)", "O2, O4 and O5": "1 Sb at 1.98 to 1.99 Å, 1 Fe at 2.14 to 2.27 Å and 2 Tl at 2.32 to 2.46 Å"}, "shortest_distances_of_other_pairs_Å": {"Tl–Fe": 3.21, "Tl–Sb": 3.3, "Tl–Tl": 3.83, "Fe–Sb": 3.88}, "lowest_mixture_of_other_formulas": [{"formula": "TlSbO3", "space_group": "R-3", "share_of_atoms": 0.5, "formation_energy_eV_per_atom": -1.485, "structure_is_from": "the Materials Project"}, {"formula": "Fe2O3", "space_group": "R-3c", "share_of_atoms": 0.25, "formation_energy_eV_per_atom": -1.703, "structure_is_from": "the Materials Project"}, {"formula": "Tl2O3", "space_group": "Ia-3", "share_of_atoms": 0.25, "formation_energy_eV_per_atom": -0.872, "structure_is_from": "the Materials Project"}], "energy_above_that_mixture_meV_per_atom": 178}, "structure": {"cell": {"a": 5.546, "b": 5.582, "c": 5.728, "alpha": 91.78, "beta": 117.88, "gamma": 119.11}, "sites": [["Tl", "1a", 0, 0, 0], ["Tl", "1a", 0.0343, 0.516, 0.5455], ["Fe", "1a", 0.5538, 0.7789, 0.3283], ["Sb", "1a", 0.5665, 0.2855, 0.849], ["O", "1a", 0.0416, 0.4093, 0.1085], ["O", "1a", 0.0915, 0.1371, 0.6326], ["O", "1a", 0.4749, 0.0724, 0.1095], ["O", "1a", 0.5013, 0.9539, 0.6248], ["O", "1a", 0.68, 0.5463, 0.6356], ["O", "1a", 0.6975, 0.6445, 0.1112]], "relaxed_in": "r²SCAN+U (U = 2.5 eV on Fe)", "before_relaxation": {"source": "a calculated one from the Alexandria database", "space_group": "P1", "cell": {"a": 5.615, "b": 5.648, "c": 5.836, "alpha": 91.7, "beta": 117.7, "gamma": 119.19}, "sites": [["Tl", "1a", 0, 0, 0], ["Tl", "1a", 0.0308, 0.5143, 0.5411], ["Fe", "1a", 0.5572, 0.7815, 0.3344], ["Sb", "1a", 0.5723, 0.2884, 0.8581], ["O", "1a", 0.0468, 0.411, 0.1182], ["O", "1a", 0.0979, 0.1453, 0.6432], ["O", "1a", 0.4799, 0.0754, 0.118], ["O", "1a", 0.5028, 0.9518, 0.6353], ["O", "1a", 0.6916, 0.5493, 0.6455], ["O", "1a", 0.7065, 0.6476, 0.1212]]}}, "notes_on_the_results": {"notes": ["Through its 6 O, Tl1 shares a face with 1 Fe, edges with 3 Sb, and corners with 6 Tl (Tl–O–Tl 108 to 120°) and 3 Fe. Through its 6 O, Tl2 shares a face with 1 Sb, edges with 3 Fe, and corners with 6 Tl (Tl–O–Tl 108 to 120°) and 3 Sb. Through its 6 O, Fe shares a face with 1 Tl, edges with 3 Tl, and corners with 3 Tl and 6 Sb. Through its 6 O, Sb shares a face with 1 Tl, edges with 3 Tl, and corners with 3 Tl and 6 Fe.", "Occupations of the d shells' natural orbitals, out of 1 for each spin, with U = 2.5 eV on Fe: Fe, majority 1.00 × 3, 0.99 × 2 and minority 0.97, 0.12, 0.07, 0.04, 0.03.", "The electrons with a U may settle in several states, and this is the lowest that a search found in this cell.", "It has no gap, as the valence and conduction bands overlap, by at least 0.68 eV.", "With spin–orbit coupling it has no gap, as the valence and conduction bands overlap by at least 0.72 eV. Without it there is none, as they overlap by at least 0.68 eV. The two overlaps come from different k-points, so a change in them needn't all be the coupling's.", "The crystal comes out as a metal with its U, which suits insulators: a U favours moments, and an order of charges or orbitals that would open a gap can be missed."]}, "run_times": {"relaxation_and_ground_state": ["The learned potential PET-OMat, first guess at the structure, which DFT may not use (10 atoms): 8 s on 4 vCPUs (Intel Xeon).", "Our DFT code, r²SCAN+U single point, 6 runs: from 28 s (20 atoms, 24 k-points, spin-polarised, light settings) to 2.9 min (10 atoms, 4×4×4 k-mesh, spin-polarised) on 4 vCPUs (Intel Xeon), summing to 6.8 min.", "Our DFT code, r²SCAN+U single point, 15 runs (spin-polarised): from 10 s (20 atoms, 72 k-points, light settings) to 4.0 min (20 atoms, 405 k-points) on 16 vCPUs, summing to 11 min.", "Our DFT code, r²SCAN+U search for the lowest filling of the orbitals, 2 runs (spin-polarised, light settings): 54 s (20 atoms, 12 k-points) and 68 s (10 atoms, 3×3×3 k-mesh) on 4 vCPUs (Intel Xeon).", "Our DFT code, r²SCAN+U relaxation (10 atoms, 7×7×7 k-mesh, spin-polarised, 7 steps): 99 s on 16 vCPUs (Intel Xeon).", "Our DFT code, r²SCAN+U single point with band energies, 2 runs (20 atoms, 405 k-points, spin-polarised): 4.4 min (bands at 37 k-points) and 5.1 min (bands at 404 k-points) on 16 vCPUs (Intel Xeon).", "Our DFT code, r²SCAN+U single point with density of states (20 atoms, 72 k-points, 576-point k-mesh for the density of states, spin-polarised): 2.5 min on 16 vCPUs (Intel Xeon).", "Our DFT code, r²SCAN+U+SOC single point with density of states (20 atoms, 72 k-points, 576-point k-mesh for the density of states): 14 min on 16 vCPUs (Intel Xeon).", "Our DFT code, r²SCAN+U+SOC single point with band energies (20 atoms, 72 k-points, bands at 14 k-points): 4.3 min on 16 vCPUs (Intel Xeon).", "Together these used 12 vCPU-hours."]}}